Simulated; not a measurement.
{"material": "amorphous Y₀.₆Ca₀.₄O₁.₃ on GaN", "family": "amorphous insulators on GaN and silicon carbide", "design": {"channel": "GaN", "host": "Y", "guest": "Ca", "share": 0.4, "nitrogen": 0}, "what": "one periodic stack of amorphous Y₀.₆Ca₀.₄O₁.₃ and GaN(0001), with two interfaces", "formula": "Ca19Ga120Y28H18N120O70", "method": "Quenched from the melt with the learned potential PET-MAD, and partly relaxed in r²SCAN with the channel's inner planes held. The barriers use this stack's line-up, HSE06 edges for the channel, and dielectric-dependent PBE0 edges for the vibrating glass. The channel is two mirrored halves, whose backs are capped with hydrogen and face each other across a gap.", "check_against_measurements": {"summary": "Barriers for holes were compared with 18 photoemission values from three groups, mostly of simple oxides on GaN. A change of insulator within one group's values was 0.63 eV off, against 1.03 eV for predicting no change, but among the metal oxides alone it was hardly better than predicting no change. Barriers for electrons failed the same check (1.6 eV off, no better than no change), and oxynitrides, the interface's own dipole and the other properties are unchecked.", "properties": {"barrier for holes": {"bar": "missed, with an error in a change of 0.63 eV, where 0.5 was allowed and predicting no change gives 1.03", "least_change_taken_as_resolved": "0.65 eV"}}, "failed": {"barrier for electrons": "an error in a change of 1.63 eV, against a bar of 0.50 and 1.60 for predicting no change"}}, "known_limit": "Against 12 measured cases on GaN and SiC, ten of this method's conduction edges were within about 0.8 eV, as often high as low. MgO's was about 3 eV too low, and that of an oxide of Al and Ti 1.5 eV too high. So a change in the barrier for electrons between insulators was no better than predicting none.", "caveats": ["By our own rule, a cell is partly crystallised if its cations' strongest Bragg peak is over half a perfect crystal's. Glassy ones have 0.15 to 0.4 of it, and some lie between.", "The hybrid's gaps of these glasses can miss those of real films by about 2 eV either way. Silica's is 9.9 eV against a measured 8.9 (Afanas'ev and Stesmans, 2000), and MgO's barriers on GaN are 2.3 eV for holes and 0.1 for electrons, against a measured 1.2 and 2.8 (Supardan and colleagues, 2019)."], "quench_ps": 13.8, "partly_crystallised": false, "strongest_bragg_peak_of_the_cations": 0.339, "barriers_ev": {"electrons": 1.645, "holes": 0.561}, "r2scan_gap_at_one_k_point_ev": 2.033, "largest_force_left_ev_angstrom": 0.548, "structure_from_learned_potential": {"lattice_angstrom": [[9.567, 5.524, 0.0], [-9.567, 5.524, 0.0], [0.0, 0.0, 48.472]], "sites_fractional": [["Ga", 0.9903, 0.4954, 0.5785], ["Ga", 0.1726, 0.8365, 0.5797], ["Ga", 0.0077, 0.002, 0.5835], ["Ga", 0.1663, 0.3389, 0.5811], ["Ga", 0.3325, 0.6666, 0.5697], ["Ga", 0.344, 0.1758, 0.5814], ["Ga", 0.5042, 0.5051, 0.5801], ["Ga", 0.6601, 0.8337, 0.5805], ["Ga", 0.4988, 0.0028, 0.5792], ["Ga", 0.6677, 0.3322, 0.5669], ["Ga", 0.8302, 0.669, 0.5803], ["Ga", 0.8377, 0.1641, 0.5795], ["N", 0.1615, 0.6625, 0.5653], ["N", 0.3342, 0.0056, 0.5659], ["N", 0.173, 0.1734, 0.568], ["N", 0.3364, 0.5004, 0.5654], ["N", 0.4978, 0.8371, 0.5642], ["N", 0.5026, 0.3393, 0.5641], ["N", 0.6668, 0.6713, 0.566], ["N", 0.835, 0.9952, 0.5672], ["N", 0.6699, 0.1648, 0.5648], ["N", 0.8316, 0.5053, 0.5636], ["N", 0.0019, 0.8318, 0.5672], ["N", 0.9995, 0.3341, 0.5655], ["Ga", 0.1639, 0.6666, 0.5244], ["Ga", 0.3331, 0.0012, 0.5258], ["Ga", 0.1667, 0.1667, 0.527], ["Ga", 0.3333, 0.497, 0.5246], ["Ga", 0.5025, 0.8357, 0.5241], ["Ga", 0.4964, 0.3336, 0.5239], ["Ga", 0.667, 0.6675, 0.5259], ["Ga", 0.8346, 0.9985, 0.5265], ["Ga", 0.6675, 0.1629, 0.524], ["Ga", 0.8361, 0.5043, 0.5235], ["Ga", 0.0001, 0.834, 0.5265], ["Ga", 0.0002, 0.333, 0.5256], ["N", 0.0, 0.5, 0.5121], ["N", 0.1667, 0.8333, 0.5121], ["N", 0.0, 0.0, 0.5121], ["N", 0.1667, 0.3333, 0.5121], ["N", 0.3333, 0.6667, 0.5121], ["N", 0.3333, 0.1667, 0.5121], ["N", 0.5, 0.5, 0.5121], ["N", 0.6667, 0.8333, 0.5121], ["N", 0.5, 0.0, 0.5121], ["N", 0.6667, 0.3333, 0.5121], ["N", 0.8333, 0.6667, 0.5121], ["N", 0.8333, 0.1667, 0.5121], ["Ga", 0.0, 0.5, 0.4717], ["Ga", 0.1667, 0.8333, 0.4717], ["Ga", 0.0, 0.0, 0.4717], ["Ga", 0.1667, 0.3333, 0.4717], ["Ga", 0.3333, 0.6667, 0.4717], ["Ga", 0.3333, 0.1667, 0.4717], ["Ga", 0.5, 0.5, 0.4717], ["Ga", 0.6667, 0.8333, 0.4717], ["Ga", 0.5, 0.0, 0.4717], ["Ga", 0.6667, 0.3333, 0.4717], ["Ga", 0.8333, 0.6667, 0.4717], ["Ga", 0.8333, 0.1667, 0.4717], ["N", 0.1667, 0.6667, 0.4585], ["N", 0.3333, 1.0, 0.4585], ["N", 0.1667, 0.1667, 0.4585], ["N", 0.3333, 0.5, 0.4585], ["N", 0.5, 0.8333, 0.4585], ["N", 0.5, 0.3333, 0.4585], ["N", 0.6667, 0.6667, 0.4585], ["N", 0.8333, 1.0, 0.4585], ["N", 0.6667, 0.1667, 0.4585], ["N", 0.8333, 0.5, 0.4585], ["N", 0.0, 0.8333, 0.4585], ["N", 1.0, 0.3333, 0.4585], ["Ga", 0.1667, 0.6667, 0.4181], ["Ga", 0.3333, 1.0, 0.4181], ["Ga", 0.1667, 0.1667, 0.4181], ["Ga", 0.3333, 0.5, 0.4181], ["Ga", 0.5, 0.8333, 0.4181], ["Ga", 0.5, 0.3333, 0.4181], ["Ga", 0.6667, 0.6667, 0.4181], ["Ga", 0.8333, 1.0, 0.4181], ["Ga", 0.6667, 0.1667, 0.4181], ["Ga", 0.8333, 0.5, 0.4181], ["Ga", 0.0, 0.8333, 0.4181], ["Ga", 1.0, 0.3333, 0.4181], ["N", 0.0, 0.5, 0.4049], ["N", 0.1667, 0.8333, 0.4049], ["N", 0.0, 0.0, 0.4049], ["N", 0.1667, 0.3333, 0.4049], ["N", 0.3333, 0.6667, 0.4049], ["N", 0.3333, 0.1667, 0.4049], ["N", 0.5, 0.5, 0.4049], ["N", 0.6667, 0.8333, 0.4049], ["N", 0.5, 0.0, 0.4049], ["N", 0.6667, 0.3333, 0.4049], ["N", 0.8333, 0.6667, 0.4049], ["N", 0.8333, 0.1667, 0.4049], ["Ga", 0.0, 0.5, 0.3645], ["Ga", 0.1667, 0.8333, 0.3645], ["Ga", 0.0, 0.0, 0.3645], ["Ga", 0.1667, 0.3333, 0.3645], ["Ga", 0.3333, 0.6667, 0.3645], ["Ga", 0.3333, 0.1667, 0.3645], ["Ga", 0.5, 0.5, 0.3645], ["Ga", 0.6667, 0.8333, 0.3645], ["Ga", 0.5, 0.0, 0.3645], ["Ga", 0.6667, 0.3333, 0.3645], ["Ga", 0.8333, 0.6667, 0.3645], ["Ga", 0.8333, 0.1667, 0.3645], ["N", 0.1667, 0.6667, 0.3513], ["N", 0.3333, 1.0, 0.3513], ["N", 0.1667, 0.1667, 0.3513], ["N", 0.3333, 0.5, 0.3513], ["N", 0.5, 0.8333, 0.3513], ["N", 0.5, 0.3333, 0.3513], ["N", 0.6667, 0.6667, 0.3513], ["N", 0.8333, 1.0, 0.3513], ["N", 0.6667, 0.1667, 0.3513], ["N", 0.8333, 0.5, 0.3513], ["N", 0.0, 0.8333, 0.3513], ["N", 1.0, 0.3333, 0.3513], ["H", 0.3333, 1.0, 0.3303], ["H", 0.1667, 0.1667, 0.3303], ["H", 0.3333, 0.5, 0.3303], ["H", 0.5, 0.8333, 0.3303], ["H", 0.6667, 0.6667, 0.3303], ["H", 0.6667, 0.1667, 0.3303], ["H", 0.8333, 0.5, 0.3303], ["H", 0.0, 0.8333, 0.3303], ["H", 1.0, 0.3333, 0.3303], ["Ga", 0.9905, 0.4875, 0.9999], ["Ga", 0.1664, 0.8341, 0.0081], ["Ga", 0.0058, 0.004, 0.9977], ["Ga", 0.1637, 0.3294, 0.9988], ["Ga", 0.3275, 0.6639, 0.9983], ["Ga", 0.3412, 0.1702, 0.9989], ["Ga", 0.498, 0.5042, 0.9977], ["Ga", 0.6698, 0.8311, 0.008], ["Ga", 0.4975, 0.9985, 0.999], ["Ga", 0.6658, 0.3381, 0.0014], ["Ga", 0.8421, 0.666, 0.9981], ["Ga", 0.8181, 0.1593, 0.998], ["N", 0.1624, 0.6634, 0.013], ["N", 0.3343, 0.0001, 0.014], ["N", 0.171, 0.1669, 0.0126], ["N", 0.3292, 0.5, 0.0123], ["N", 0.4993, 0.83, 0.0124], ["N", 0.4983, 0.3402, 0.0135], ["N", 0.6715, 0.6643, 0.0128], ["N", 0.8363, 0.0006, 0.0126], ["N", 0.6587, 0.1651, 0.0139], ["N", 0.8347, 0.5016, 0.0144], ["N", 0.0, 0.8367, 0.0135], ["N", 0.9934, 0.3212, 0.0129], ["Ga", 0.1658, 0.6638, 0.0541], ["Ga", 0.3356, 0.0027, 0.0545], ["Ga", 0.1679, 0.1672, 0.0528], ["Ga", 0.3328, 0.4992, 0.0527], ["Ga", 0.4979, 0.833, 0.0539], ["Ga", 0.4996, 0.3344, 0.0533], ["Ga", 0.6669, 0.6631, 0.0539], ["Ga", 0.8365, 0.0033, 0.0538], ["Ga", 0.6664, 0.167, 0.0535], ["Ga", 0.8337, 0.5002, 0.0538], ["Ga", 0.9976, 0.8338, 0.0541], ["Ga", 0.9994, 0.3312, 0.0529], ["N", 0.0, 0.5, 0.0668], ["N", 0.1667, 0.8333, 0.0668], ["N", 0.0, 0.0, 0.0668], ["N", 0.1667, 0.3333, 0.0668], ["N", 0.3333, 0.6667, 0.0668], ["N", 0.3333, 0.1667, 0.0668], ["N", 0.5, 0.5, 0.0668], ["N", 0.6667, 0.8333, 0.0668], ["N", 0.5, 0.0, 0.0668], ["N", 0.6667, 0.3333, 0.0668], ["N", 0.8333, 0.6667, 0.0668], ["N", 0.8333, 0.1667, 0.0668], ["Ga", 0.0, 0.5, 0.1072], ["Ga", 0.1667, 0.8333, 0.1072], ["Ga", 0.0, 0.0, 0.1072], ["Ga", 0.1667, 0.3333, 0.1072], ["Ga", 0.3333, 0.6667, 0.1072], ["Ga", 0.3333, 0.1667, 0.1072], ["Ga", 0.5, 0.5, 0.1072], ["Ga", 0.6667, 0.8333, 0.1072], ["Ga", 0.5, 0.0, 0.1072], ["Ga", 0.6667, 0.3333, 0.1072], ["Ga", 0.8333, 0.6667, 0.1072], ["Ga", 0.8333, 0.1667, 0.1072], ["N", 0.1667, 0.6667, 0.1204], ["N", 0.3333, 1.0, 0.1204], ["N", 0.1667, 0.1667, 0.1204], ["N", 0.3333, 0.5, 0.1204], ["N", 0.5, 0.8333, 0.1204], ["N", 0.5, 0.3333, 0.1204], ["N", 0.6667, 0.6667, 0.1204], ["N", 0.8333, 1.0, 0.1204], ["N", 0.6667, 0.1667, 0.1204], ["N", 0.8333, 0.5, 0.1204], ["N", 0.0, 0.8333, 0.1204], ["N", 1.0, 0.3333, 0.1204], ["Ga", 0.1667, 0.6667, 0.1607], ["Ga", 0.3333, 1.0, 0.1607], ["Ga", 0.1667, 0.1667, 0.1607], ["Ga", 0.3333, 0.5, 0.1607], ["Ga", 0.5, 0.8333, 0.1607], ["Ga", 0.5, 0.3333, 0.1607], ["Ga", 0.6667, 0.6667, 0.1607], ["Ga", 0.8333, 1.0, 0.1607], ["Ga", 0.6667, 0.1667, 0.1607], ["Ga", 0.8333, 0.5, 0.1607], ["Ga", 0.0, 0.8333, 0.1607], ["Ga", 1.0, 0.3333, 0.1607], ["N", 0.0, 0.5, 0.1739], ["N", 0.1667, 0.8333, 0.1739], ["N", 0.0, 0.0, 0.1739], ["N", 0.1667, 0.3333, 0.1739], ["N", 0.3333, 0.6667, 0.1739], ["N", 0.3333, 0.1667, 0.1739], ["N", 0.5, 0.5, 0.1739], ["N", 0.6667, 0.8333, 0.1739], ["N", 0.5, 0.0, 0.1739], ["N", 0.6667, 0.3333, 0.1739], ["N", 0.8333, 0.6667, 0.1739], ["N", 0.8333, 0.1667, 0.1739], ["Ga", 0.0, 0.5, 0.2143], ["Ga", 0.1667, 0.8333, 0.2143], ["Ga", 0.0, 0.0, 0.2143], ["Ga", 0.1667, 0.3333, 0.2143], ["Ga", 0.3333, 0.6667, 0.2143], ["Ga", 0.3333, 0.1667, 0.2143], ["Ga", 0.5, 0.5, 0.2143], ["Ga", 0.6667, 0.8333, 0.2143], ["Ga", 0.5, 0.0, 0.2143], ["Ga", 0.6667, 0.3333, 0.2143], ["Ga", 0.8333, 0.6667, 0.2143], ["Ga", 0.8333, 0.1667, 0.2143], ["N", 0.1667, 0.6667, 0.2275], ["N", 0.3333, 1.0, 0.2275], ["N", 0.1667, 0.1667, 0.2275], ["N", 0.3333, 0.5, 0.2275], ["N", 0.5, 0.8333, 0.2275], ["N", 0.5, 0.3333, 0.2275], ["N", 0.6667, 0.6667, 0.2275], ["N", 0.8333, 1.0, 0.2275], ["N", 0.6667, 0.1667, 0.2275], ["N", 0.8333, 0.5, 0.2275], ["N", 0.0, 0.8333, 0.2275], ["N", 1.0, 0.3333, 0.2275], ["H", 0.3333, 1.0, 0.2486], ["H", 0.1667, 0.1667, 0.2486], ["H", 0.3333, 0.5, 0.2486], ["H", 0.5, 0.8333, 0.2486], ["H", 0.6667, 0.6667, 0.2486], ["H", 0.6667, 0.1667, 0.2486], ["H", 0.8333, 0.5, 0.2486], ["H", 0.0, 0.8333, 0.2486], ["H", 1.0, 0.3333, 0.2486], ["Y", 0.6544, 0.7443, 0.7598], ["O", 0.5079, 0.0053, 0.616], ["O", 0.2081, 0.0968, 0.764], ["Ca", 0.3349, 0.7707, 0.7647], ["O", 0.2602, 0.1291, 0.6711], ["Y", 0.5845, 0.6586, 0.8757], ["Y", 0.8402, 0.7813, 0.8179], ["O", 0.1192, 0.4915, 0.9084], ["Ca", 0.9443, 0.8473, 0.9292], ["O", 0.4927, 0.5184, 0.7515], ["O", 0.4743, 0.9752, 0.9618], ["O", 0.7516, 0.3047, 0.848], ["Ca", 0.9568, 0.2779, 0.9401], ["O", 0.0269, 0.0168, 0.9604], ["Ca", 0.3588, 0.7235, 0.6386], ["O", 0.9874, 0.4629, 0.9636], ["Ca", 0.4766, 0.466, 0.8152], ["O", 0.3351, 0.5154, 0.852], ["Y", 0.2571, 0.6366, 0.8761], ["Y", 0.5771, 0.0933, 0.7431], ["Y", 0.2745, 0.14, 0.7174], ["O", 0.3046, 0.5748, 0.7899], ["O", 0.4499, 0.1086, 0.9036], ["O", 0.7283, 0.2664, 0.6526], ["O", 0.2053, 0.8166, 0.6163], ["O", 0.1728, 0.3228, 0.9602], ["O", 0.0704, 0.9243, 0.8156], ["Ca", 0.1996, 0.4826, 0.6901], ["O", 0.0792, 0.5319, 0.8463], ["O", 0.764, 0.124, 0.9618], ["O", 0.8478, 0.159, 0.9009], ["O", 0.2944, 0.3584, 0.712], ["O", 0.5994, 0.8073, 0.6167], ["Y", 0.92, 0.3389, 0.8753], ["Ca", 0.7954, 0.4454, 0.8119], ["Ca", 0.9008, 0.0322, 0.8744], ["O", 0.0434, 0.2843, 0.7567], ["O", 0.7608, 0.9056, 0.6653], ["O", 0.6631, 0.3535, 0.9647], ["Ca", 0.0345, 0.1133, 0.7827], ["O", 0.341, 0.1501, 0.8535], ["Y", 0.6675, 0.0307, 0.6445], ["O", 0.2745, 0.8967, 0.7926], ["O", 0.7475, 0.7003, 0.9054], ["O", 0.4174, 0.2176, 0.617], ["Y", 0.1193, 0.7404, 0.8241], ["Y", 0.2663, 0.4464, 0.752], ["O", 0.7342, 0.3911, 0.9041], ["Ca", 0.8679, 0.6103, 0.8832], ["Y", 0.5871, 0.1744, 0.9402], ["Y", 0.9781, 0.3454, 0.6415], ["O", 0.8752, 0.6817, 0.9613], ["O", 0.3548, 0.974, 0.7298], ["Ca", 0.8939, 0.7653, 0.7104], ["Ca", 0.533, 0.8358, 0.943], ["O", 0.6842, 0.6023, 0.7935], ["O", 0.8472, 0.156, 0.6167], ["Ca", 0.7272, 0.3407, 0.6965], ["Y", 0.2171, 0.1718, 0.9371], ["O", 0.6494, 0.4851, 0.668], ["Ca", 0.3162, 0.3271, 0.6429], ["Y", 0.5258, 0.4997, 0.7049], ["O", 0.3176, 0.6757, 0.9606], ["Y", 0.9412, 0.1873, 0.7144], ["Y", 0.0903, 0.8652, 0.767], ["Y", 0.6523, 0.688, 0.6454], ["O", 0.2749, 0.8235, 0.8584], ["O", 0.7789, 0.5324, 0.7273], ["Y", 0.0218, 0.0205, 0.6641], ["O", 0.0322, 0.8171, 0.6727], ["O", 0.7363, 0.8328, 0.8505], ["O", 0.9005, 0.6501, 0.8392], ["O", 0.8077, 0.6423, 0.6186], ["Y", 0.5744, 0.2809, 0.8711], ["O", 0.9576, 0.3943, 0.7058], ["Ca", 0.6782, 0.5215, 0.9385], ["O", 0.75, 0.3135, 0.7626], ["O", 0.3704, 0.1662, 0.9619], ["Y", 0.6569, 0.3935, 0.6304], ["O", 0.0215, 0.0295, 0.7119], ["O", 0.1112, 0.0643, 0.8962], ["O", 0.0776, 0.7745, 0.9064], ["O", 0.5144, 0.4964, 0.6175], ["O", 0.5182, 0.2954, 0.799], ["O", 0.1392, 0.5961, 0.6589], ["O", 0.0454, 0.9991, 0.6195], ["O", 0.4437, 0.8929, 0.6691], ["Y", 0.9596, 0.5105, 0.7437], ["Y", 0.1645, 0.4302, 0.8201], ["Ca", 0.5866, 0.8589, 0.7005], ["Y", 0.2477, 0.2772, 0.8668], ["O", 0.9295, 0.4793, 0.6145], ["O", 0.5062, 0.5505, 0.9608], ["O", 0.007, 0.6191, 0.7862], ["O", 0.0609, 0.7384, 0.7318], ["O", 0.5148, 0.2777, 0.7229], ["Y", 0.3202, 0.5083, 0.9347], ["Ca", 0.2275, 0.7948, 0.7002], ["Ca", 0.1033, 0.6492, 0.9407], ["O", 0.3299, 0.3531, 0.9082], ["O", 0.4494, 0.5976, 0.6705], ["O", 0.5659, 0.8853, 0.7533], ["O", 0.7088, 0.1044, 0.7097], ["O", 0.4441, 0.6956, 0.9049], ["O", 0.6706, 0.7246, 0.7163], ["Ca", 0.3425, 0.0201, 0.6426], ["O", 0.8795, 0.8769, 0.7731], ["O", 0.0386, 0.2476, 0.8537], ["Y", 0.019, 0.6863, 0.6393], ["O", 0.1714, 0.3796, 0.6177], ["Y", 0.6172, 0.4097, 0.7599], ["Y", 0.2512, 0.9693, 0.8841], ["Y", 0.3124, 0.115, 0.8068], ["O", 0.237, 0.2777, 0.8124], ["O", 0.2427, 0.6079, 0.7296], ["O", 0.5699, 0.4698, 0.8587], ["O", 0.0413, 0.2384, 0.6718]]}, "structure_after_r2scan": {"lattice_angstrom": [[9.567, 5.524, 0.0], [-9.567, 5.524, 0.0], [0.0, 0.0, 48.472]], "sites_fractional": [["Ga", 0.9902, 0.4943, 0.5787], ["Ga", 0.1712, 0.8345, 0.5799], ["Ga", 0.0043, 0.9986, 0.5838], ["Ga", 0.164, 0.3369, 0.581], ["Ga", 0.3337, 0.6667, 0.571], ["Ga", 0.3431, 0.1735, 0.5812], ["Ga", 0.5035, 0.5038, 0.5806], ["Ga", 0.6567, 0.8303, 0.5807], ["Ga", 0.4988, 0.0014, 0.581], ["Ga", 0.6671, 0.3312, 0.5679], ["Ga", 0.8295, 0.6675, 0.5801], ["Ga", 0.8347, 0.1617, 0.5805], ["N", 0.1619, 0.6615, 0.5655], ["N", 0.3346, 0.0034, 0.5663], ["N", 0.1708, 0.1706, 0.5682], ["N", 0.3352, 0.4992, 0.5657], ["N", 0.4972, 0.8377, 0.5643], ["N", 0.502, 0.3382, 0.5642], ["N", 0.6658, 0.6692, 0.5659], ["N", 0.8326, 0.9937, 0.5676], ["N", 0.668, 0.1634, 0.5654], ["N", 0.8312, 0.5038, 0.5637], ["N", 0.0013, 0.8307, 0.5671], ["N", 0.9969, 0.3313, 0.5657], ["Ga", 0.1643, 0.6665, 0.5248], ["Ga", 0.3336, 0.0009, 0.5262], ["Ga", 0.1664, 0.1663, 0.5272], ["Ga", 0.3333, 0.4973, 0.525], ["Ga", 0.5021, 0.836, 0.5245], ["Ga", 0.4968, 0.3337, 0.5243], ["Ga", 0.6669, 0.6673, 0.5261], ["Ga", 0.8341, 0.9983, 0.527], ["Ga", 0.6672, 0.1626, 0.5246], ["Ga", 0.8357, 0.5038, 0.5239], ["Ga", 0.0001, 0.8339, 0.5267], ["Ga", 0.9997, 0.3325, 0.5259], ["N", 0.0, 0.5, 0.5121], ["N", 0.1667, 0.8333, 0.5121], ["N", 0.0, 0.0, 0.5121], ["N", 0.1667, 0.3333, 0.5121], ["N", 0.3333, 0.6667, 0.5121], ["N", 0.3333, 0.1667, 0.5121], ["N", 0.5, 0.5, 0.5121], ["N", 0.6667, 0.8333, 0.5121], ["N", 0.5, 0.0, 0.5121], ["N", 0.6667, 0.3333, 0.5121], ["N", 0.8333, 0.6667, 0.5121], ["N", 0.8333, 0.1667, 0.5121], ["Ga", 0.0, 0.5, 0.4717], ["Ga", 0.1667, 0.8333, 0.4717], ["Ga", 0.0, 0.0, 0.4717], ["Ga", 0.1667, 0.3333, 0.4717], ["Ga", 0.3333, 0.6667, 0.4717], ["Ga", 0.3333, 0.1667, 0.4717], ["Ga", 0.5, 0.5, 0.4717], ["Ga", 0.6667, 0.8333, 0.4717], ["Ga", 0.5, 0.0, 0.4717], ["Ga", 0.6667, 0.3333, 0.4717], ["Ga", 0.8333, 0.6667, 0.4717], ["Ga", 0.8333, 0.1667, 0.4717], ["N", 0.1667, 0.6667, 0.4585], ["N", 0.3333, 1.0, 0.4585], ["N", 0.1667, 0.1667, 0.4585], ["N", 0.3333, 0.5, 0.4585], ["N", 0.5, 0.8333, 0.4585], ["N", 0.5, 0.3333, 0.4585], ["N", 0.6667, 0.6667, 0.4585], ["N", 0.8333, 1.0, 0.4585], ["N", 0.6667, 0.1667, 0.4585], ["N", 0.8333, 0.5, 0.4585], ["N", 0.0, 0.8333, 0.4585], ["N", 1.0, 0.3333, 0.4585], ["Ga", 0.1667, 0.6667, 0.4181], ["Ga", 0.3333, 1.0, 0.4181], ["Ga", 0.1667, 0.1667, 0.4181], ["Ga", 0.3333, 0.5, 0.4181], ["Ga", 0.5, 0.8333, 0.4181], ["Ga", 0.5, 0.3333, 0.4181], ["Ga", 0.6667, 0.6667, 0.4181], ["Ga", 0.8333, 1.0, 0.4181], ["Ga", 0.6667, 0.1667, 0.4181], ["Ga", 0.8333, 0.5, 0.4181], ["Ga", 0.0, 0.8333, 0.4181], ["Ga", 1.0, 0.3333, 0.4181], ["N", 0.0, 0.5, 0.4049], ["N", 0.1667, 0.8333, 0.4049], ["N", 0.0, 0.0, 0.4049], ["N", 0.1667, 0.3333, 0.4049], ["N", 0.3333, 0.6667, 0.4049], ["N", 0.3333, 0.1667, 0.4049], ["N", 0.5, 0.5, 0.4049], ["N", 0.6667, 0.8333, 0.4049], ["N", 0.5, 0.0, 0.4049], ["N", 0.6667, 0.3333, 0.4049], ["N", 0.8333, 0.6667, 0.4049], ["N", 0.8333, 0.1667, 0.4049], ["Ga", 0.0, 0.5, 0.3645], ["Ga", 0.1667, 0.8333, 0.3645], ["Ga", 0.0, 0.0, 0.3645], ["Ga", 0.1667, 0.3333, 0.3645], ["Ga", 0.3333, 0.6667, 0.3645], ["Ga", 0.3333, 0.1667, 0.3645], ["Ga", 0.5, 0.5, 0.3645], ["Ga", 0.6667, 0.8333, 0.3645], ["Ga", 0.5, 0.0, 0.3645], ["Ga", 0.6667, 0.3333, 0.3645], ["Ga", 0.8333, 0.6667, 0.3645], ["Ga", 0.8333, 0.1667, 0.3645], ["N", 0.1667, 0.6667, 0.3513], ["N", 0.3333, 1.0, 0.3513], ["N", 0.1667, 0.1667, 0.3513], ["N", 0.3333, 0.5, 0.3513], ["N", 0.5, 0.8333, 0.3513], ["N", 0.5, 0.3333, 0.3513], ["N", 0.6667, 0.6667, 0.3513], ["N", 0.8333, 1.0, 0.3513], ["N", 0.6667, 0.1667, 0.3513], ["N", 0.8333, 0.5, 0.3513], ["N", 0.0, 0.8333, 0.3513], ["N", 1.0, 0.3333, 0.3513], ["H", 0.3333, 1.0, 0.3303], ["H", 0.1667, 0.1667, 0.3303], ["H", 0.3333, 0.5, 0.3303], ["H", 0.5, 0.8333, 0.3303], ["H", 0.6667, 0.6667, 0.3303], ["H", 0.6667, 0.1667, 0.3303], ["H", 0.8333, 0.5, 0.3303], ["H", 0.0, 0.8333, 0.3303], ["H", 1.0, 0.3333, 0.3303], ["Ga", 0.9914, 0.4905, 1.0], ["Ga", 0.1686, 0.8372, 0.0077], ["Ga", 0.0056, 0.0067, 0.9977], ["Ga", 0.1672, 0.3329, 0.9992], ["Ga", 0.3283, 0.6659, 0.9986], ["Ga", 0.3383, 0.1698, 0.9991], ["Ga", 0.5002, 0.5076, 0.9972], ["Ga", 0.6709, 0.8336, 0.0081], ["Ga", 0.5024, 0.005, 0.9969], ["Ga", 0.6654, 0.3361, 0.9988], ["Ga", 0.8431, 0.6684, 0.9981], ["Ga", 0.8246, 0.1632, 0.9985], ["N", 0.1629, 0.6653, 0.0131], ["N", 0.3382, 0.0016, 0.0136], ["N", 0.1701, 0.1688, 0.013], ["N", 0.3324, 0.503, 0.0125], ["N", 0.5005, 0.8336, 0.012], ["N", 0.5002, 0.3412, 0.0124], ["N", 0.6728, 0.6666, 0.0129], ["N", 0.8374, 0.0022, 0.0132], ["N", 0.6624, 0.1679, 0.0133], ["N", 0.8322, 0.5007, 0.0136], ["N", 0.0018, 0.8391, 0.0134], ["N", 0.9977, 0.3264, 0.013], ["Ga", 0.1656, 0.6642, 0.0539], ["Ga", 0.3365, 0.0029, 0.054], ["Ga", 0.1675, 0.1674, 0.0528], ["Ga", 0.3332, 0.4995, 0.0527], ["Ga", 0.4979, 0.8339, 0.0535], ["Ga", 0.5005, 0.3348, 0.0525], ["Ga", 0.6671, 0.6634, 0.0537], ["Ga", 0.8367, 0.0035, 0.0538], ["Ga", 0.6663, 0.1675, 0.0529], ["Ga", 0.8326, 0.4994, 0.0532], ["Ga", 0.9978, 0.8341, 0.0539], ["Ga", 0.9999, 0.3318, 0.0529], ["N", 0.0, 0.5, 0.0668], ["N", 0.1667, 0.8333, 0.0668], ["N", 0.0, 0.0, 0.0668], ["N", 0.1667, 0.3333, 0.0668], ["N", 0.3333, 0.6667, 0.0668], ["N", 0.3333, 0.1667, 0.0668], ["N", 0.5, 0.5, 0.0668], ["N", 0.6667, 0.8333, 0.0668], ["N", 0.5, 0.0, 0.0668], ["N", 0.6667, 0.3333, 0.0668], ["N", 0.8333, 0.6667, 0.0668], ["N", 0.8333, 0.1667, 0.0668], ["Ga", 0.0, 0.5, 0.1072], ["Ga", 0.1667, 0.8333, 0.1072], ["Ga", 0.0, 0.0, 0.1072], ["Ga", 0.1667, 0.3333, 0.1072], ["Ga", 0.3333, 0.6667, 0.1072], ["Ga", 0.3333, 0.1667, 0.1072], ["Ga", 0.5, 0.5, 0.1072], ["Ga", 0.6667, 0.8333, 0.1072], ["Ga", 0.5, 0.0, 0.1072], ["Ga", 0.6667, 0.3333, 0.1072], ["Ga", 0.8333, 0.6667, 0.1072], ["Ga", 0.8333, 0.1667, 0.1072], ["N", 0.1667, 0.6667, 0.1204], ["N", 0.3333, 1.0, 0.1204], ["N", 0.1667, 0.1667, 0.1204], ["N", 0.3333, 0.5, 0.1204], ["N", 0.5, 0.8333, 0.1204], ["N", 0.5, 0.3333, 0.1204], ["N", 0.6667, 0.6667, 0.1204], ["N", 0.8333, 1.0, 0.1204], ["N", 0.6667, 0.1667, 0.1204], ["N", 0.8333, 0.5, 0.1204], ["N", 0.0, 0.8333, 0.1204], ["N", 1.0, 0.3333, 0.1204], ["Ga", 0.1667, 0.6667, 0.1607], ["Ga", 0.3333, 1.0, 0.1607], ["Ga", 0.1667, 0.1667, 0.1607], ["Ga", 0.3333, 0.5, 0.1607], ["Ga", 0.5, 0.8333, 0.1607], ["Ga", 0.5, 0.3333, 0.1607], ["Ga", 0.6667, 0.6667, 0.1607], ["Ga", 0.8333, 1.0, 0.1607], ["Ga", 0.6667, 0.1667, 0.1607], ["Ga", 0.8333, 0.5, 0.1607], ["Ga", 0.0, 0.8333, 0.1607], ["Ga", 1.0, 0.3333, 0.1607], ["N", 0.0, 0.5, 0.1739], ["N", 0.1667, 0.8333, 0.1739], ["N", 0.0, 0.0, 0.1739], ["N", 0.1667, 0.3333, 0.1739], ["N", 0.3333, 0.6667, 0.1739], ["N", 0.3333, 0.1667, 0.1739], ["N", 0.5, 0.5, 0.1739], ["N", 0.6667, 0.8333, 0.1739], ["N", 0.5, 0.0, 0.1739], ["N", 0.6667, 0.3333, 0.1739], ["N", 0.8333, 0.6667, 0.1739], ["N", 0.8333, 0.1667, 0.1739], ["Ga", 0.0, 0.5, 0.2143], ["Ga", 0.1667, 0.8333, 0.2143], ["Ga", 0.0, 0.0, 0.2143], ["Ga", 0.1667, 0.3333, 0.2143], ["Ga", 0.3333, 0.6667, 0.2143], ["Ga", 0.3333, 0.1667, 0.2143], ["Ga", 0.5, 0.5, 0.2143], ["Ga", 0.6667, 0.8333, 0.2143], ["Ga", 0.5, 0.0, 0.2143], ["Ga", 0.6667, 0.3333, 0.2143], ["Ga", 0.8333, 0.6667, 0.2143], ["Ga", 0.8333, 0.1667, 0.2143], ["N", 0.1667, 0.6667, 0.2275], ["N", 0.3333, 1.0, 0.2275], ["N", 0.1667, 0.1667, 0.2275], ["N", 0.3333, 0.5, 0.2275], ["N", 0.5, 0.8333, 0.2275], ["N", 0.5, 0.3333, 0.2275], ["N", 0.6667, 0.6667, 0.2275], ["N", 0.8333, 1.0, 0.2275], ["N", 0.6667, 0.1667, 0.2275], ["N", 0.8333, 0.5, 0.2275], ["N", 0.0, 0.8333, 0.2275], ["N", 1.0, 0.3333, 0.2275], ["H", 0.3333, 1.0, 0.2486], ["H", 0.1667, 0.1667, 0.2486], ["H", 0.3333, 0.5, 0.2486], ["H", 0.5, 0.8333, 0.2486], ["H", 0.6667, 0.6667, 0.2486], ["H", 0.6667, 0.1667, 0.2486], ["H", 0.8333, 0.5, 0.2486], ["H", 0.0, 0.8333, 0.2486], ["H", 1.0, 0.3333, 0.2486], ["Y", 0.6373, 0.7395, 0.7598], ["O", 0.5082, 0.0023, 0.6179], ["O", 0.2331, 0.1581, 0.7626], ["Ca", 0.309, 0.7355, 0.7673], ["O", 0.2461, 0.1269, 0.6683], ["Y", 0.5913, 0.6774, 0.8757], ["Y", 0.8402, 0.816, 0.8161], ["O", 0.1277, 0.5009, 0.9103], ["Ca", 0.9463, 0.8524, 0.9294], ["O", 0.4917, 0.507, 0.7507], ["O", 0.5007, 0.9909, 0.9596], ["O", 0.7389, 0.3215, 0.8477], ["Ca", 0.9732, 0.2958, 0.9402], ["O", 0.0188, 0.0213, 0.9603], ["Ca", 0.3584, 0.7232, 0.6408], ["O", 0.9858, 0.4689, 0.9636], ["Ca", 0.4621, 0.49, 0.8144], ["O", 0.3179, 0.5245, 0.8525], ["Y", 0.2517, 0.6517, 0.8769], ["Y", 0.546, 0.0628, 0.736], ["Y", 0.2693, 0.1556, 0.7129], ["O", 0.3168, 0.5619, 0.791], ["O", 0.4635, 0.1212, 0.902], ["O", 0.7313, 0.275, 0.6537], ["O", 0.1993, 0.8142, 0.6167], ["O", 0.1801, 0.3331, 0.9606], ["O", 0.0748, 0.9427, 0.807], ["Ca", 0.1808, 0.4747, 0.6927], ["O", 0.0655, 0.5466, 0.8509], ["O", 0.7892, 0.1348, 0.9621], ["O", 0.8126, 0.1767, 0.9044], ["O", 0.2895, 0.3662, 0.7102], ["O", 0.5818, 0.7876, 0.6154], ["Y", 0.9017, 0.3567, 0.8759], ["Ca", 0.7625, 0.4731, 0.8158], ["Ca", 0.8831, 0.0497, 0.8782], ["O", 0.0277, 0.2836, 0.7561], ["O", 0.756, 0.9036, 0.6641], ["O", 0.658, 0.3382, 0.9617], ["Ca", 0.0246, 0.1172, 0.7827], ["O", 0.3343, 0.1668, 0.8543], ["Y", 0.6677, 0.0447, 0.6492], ["O", 0.2815, 0.9054, 0.7896], ["O", 0.7485, 0.71, 0.9058], ["O", 0.4131, 0.2121, 0.6167], ["Y", 0.1169, 0.7545, 0.8213], ["Y", 0.2609, 0.416, 0.7541], ["O", 0.7491, 0.4153, 0.9019], ["Ca", 0.8781, 0.6373, 0.8807], ["Y", 0.6347, 0.1786, 0.9336], ["Y", 0.9744, 0.3431, 0.642], ["O", 0.8769, 0.6835, 0.9612], ["O", 0.3148, 0.9841, 0.7278], ["Ca", 0.8899, 0.7452, 0.7144], ["Ca", 0.5349, 0.8272, 0.9447], ["O", 0.6783, 0.6298, 0.7964], ["O", 0.8366, 0.1539, 0.6177], ["Ca", 0.7305, 0.3458, 0.6985], ["Y", 0.212, 0.1762, 0.9371], ["O", 0.6583, 0.4976, 0.6685], ["Ca", 0.3075, 0.3191, 0.6415], ["Y", 0.5213, 0.5015, 0.7043], ["O", 0.3174, 0.6787, 0.961], ["Y", 0.9221, 0.1743, 0.715], ["Y", 0.1455, 0.9219, 0.7603], ["Y", 0.6525, 0.6891, 0.645], ["O", 0.2644, 0.8378, 0.8565], ["O", 0.7869, 0.5213, 0.7332], ["Y", 0.0063, 0.009, 0.6649], ["O", 0.0243, 0.8051, 0.6749], ["O", 0.744, 0.8571, 0.8524], ["O", 0.9066, 0.6839, 0.8364], ["O", 0.8059, 0.6398, 0.6182], ["Y", 0.5664, 0.3012, 0.8713], ["O", 0.949, 0.3832, 0.7071], ["Ca", 0.6832, 0.5214, 0.9379], ["O", 0.6961, 0.2511, 0.7555], ["O", 0.3436, 0.1496, 0.9626], ["Y", 0.6563, 0.3974, 0.6314], ["O", 0.0236, 0.0251, 0.7133], ["O", 0.0982, 0.0689, 0.8964], ["O", 0.0868, 0.7862, 0.9065], ["O", 0.5117, 0.4895, 0.6179], ["O", 0.5175, 0.3197, 0.8011], ["O", 0.1319, 0.5918, 0.6598], ["O", 0.0311, 0.9879, 0.6201], ["O", 0.426, 0.8905, 0.6718], ["Y", 0.9759, 0.497, 0.7469], ["Y", 0.14, 0.447, 0.8197], ["Ca", 0.576, 0.8352, 0.6985], ["Y", 0.2278, 0.287, 0.8662], ["O", 0.9309, 0.4791, 0.6144], ["O", 0.5134, 0.5612, 0.9605], ["O", 0.0372, 0.5686, 0.7923], ["O", 0.0664, 0.7297, 0.7375], ["O", 0.5082, 0.287, 0.717], ["Y", 0.3245, 0.5143, 0.9334], ["Ca", 0.2095, 0.7905, 0.6999], ["Ca", 0.106, 0.6554, 0.9408], ["O", 0.3289, 0.3565, 0.9073], ["O", 0.4578, 0.6155, 0.6712], ["O", 0.5247, 0.8561, 0.7467], ["O", 0.6941, 0.0853, 0.7032], ["O", 0.4457, 0.7047, 0.9049], ["O", 0.6748, 0.7195, 0.717], ["Ca", 0.3355, 0.0157, 0.6427], ["O", 0.8451, 0.9024, 0.7738], ["O", 0.0172, 0.2573, 0.8565], ["Y", 0.0133, 0.6825, 0.6397], ["O", 0.1649, 0.3738, 0.6177], ["Y", 0.6004, 0.3821, 0.7577], ["Y", 0.2566, 0.9853, 0.8842], ["Y", 0.3106, 0.1422, 0.8081], ["O", 0.2168, 0.2831, 0.8151], ["O", 0.2136, 0.5739, 0.734], ["O", 0.5845, 0.4981, 0.8567], ["O", 0.0202, 0.2225, 0.6724]]}, "definitions": "The barrier for holes is the channel's valence edge less the insulator's, and that for electrons is the insulator's conduction edge less the channel's. By our own rule, the glass's valence edge passes over one filled level for every 20 anions, which in oxides usually puts it 0.2 to 0.7 eV under the highest, and with nitrogen can put it further. Its conduction edge passes over up to as many empty levels that are spread over fewer than ten atoms.", "run_times": ["r²SCAN and HSE06 on the channel's crystal (4 atoms): 11 s on 16 vCPUs (Intel Xeon).", "melt, quench and vibrations of the glass with PET-MAD, 6 runs (99 atoms): 1,922 to 2,424 s each on 4 vCPUs (AMD EPYC).", "r²SCAN relaxation of the glass in the DFT code, 6 runs (99 atoms): 143 to 501 s each on 16 vCPUs (AMD EPYC).", "levels of the glass in the DFT code, once with HSE06 and twice with dielectric-dependent PBE0, 6 runs (99 atoms): 235 to 423 s each on 16 vCPUs (AMD EPYC, Intel Xeon).", "melt and quench of the insulator on the channel with PET-MAD, 10 runs (285 atoms): 767 to 13,696 s each on 16 vCPUs (AMD EPYC, Intel Xeon).", "r²SCAN relaxation of the stack in the DFT code, 10 runs (375 atoms): 377 to 1,070 s each on 16 vCPUs (AMD EPYC, Intel Xeon)."]}